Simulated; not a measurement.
{"formula": "ScO2", "space_group": "C2/m", "property": "large polarons", "method": {"name": "r²SCAN, by Fröhlich's model and Feynman's solution of it, from the band masses, the Born charges and the vibrations at Γ", "program": "dft", "known_error": "In our tests on six simple semiconductors and halides, the electrons' coupling lay within 20% of the value that follows from measurements in five (listed by Devreese, arXiv:cond-mat/0004497) and was half of it in CuCl (whose measured phonon we took from memory), and holes, edges of d or f bands and compounds of Pb, Bi or Po weren't tested."}, "notes": ["Masses are in electron masses, at the polar phonons' energy from each band edge, and α is the Fröhlich coupling. The model leaves out short-range forces, which can trap a carrier whatever its α.", "Here k is in the reciprocal vectors of the cell that is given.", "The remaining notes are on the crystal's structure and ground state.", "The gap in r²SCAN is typically 20 to 30% too narrow, by our tests."], "structure": {"cell": {"a": 6.569, "b": 3.368, "c": 5.746, "beta": 95.8}, "sites": [["Sc", "4i", 0.1784, 0, 0.2254], ["O", "4i", 0.1426, 0, 0.8536], ["O", "4i", 0.4012, 0, 0.5452]], "relaxed_in": "r²SCAN", "starting_structure": "a calculated one from the Open Quantum Materials Database"}, "values": {"electron_frohlich_coupling": 2.78, "electron_polaron_binding_meV": 228, "electron_polaron_mass_m_e": 4.0, "hole_frohlich_coupling": null, "hole_polaron_binding_meV": null, "hole_polaron_mass_m_e": null, "mean_longitudinal_polar_phonon_meV": 79}, "ground_state": {"method": "r²SCAN", "program": "dft", "energy_above_hull_meV_per_atom": 77, "magnetic_order": "none"}, "notes_on_the_results": {"notes": ["ε∞ is 4.47 and ε₀ is 12.6, and 1/ε∞ − 1/ε₀, as a mean over directions, is 0.145. The longitudinal polar modes that screen most lie at about 82 meV.", "Electrons, at a point near k = (1.02, 0.22, −0.21): the conductivity mass is 1.9, and α uses ⟨√m⟩² = 2.1. Summed over the polar modes, α is 2.78, and with a mean phonon of 79 meV the length √(ħ/2mω) is 4.8 Å. The polaron is bound by 228 meV, and its mass is 4.0. With the band's anisotropy, the coupling adds to the polaron's mass, to first order, as α = 3.52 would in a round band. By direction and band, the masses run from about 1.1 to 14 or more, so one mass stands for them only roughly. So heavy a carrier, with so short a length, may really be a small polaron, which this model doesn't describe. The band is no ellipsoid, and by a rough estimate its warping could change the polaron's mass by a tenth to a fifth. Another valley at a point near k = (0, 0, 0.5), 0.12 eV further from the gap, is left out.", "Holes, at the zone-boundary point k = (1, 0, −0.5): the conductivity mass is 3.0, and α uses ⟨√m⟩² = 4.1. Summed over the polar modes, α is 3.87, and with a mean phonon of 79 meV the length √(ħ/2mω) is 3.4 Å. The polaron is bound by 323 meV, and its mass is 12. With the band's anisotropy, the coupling adds to the polaron's mass, to first order, as α = 5.32 would in a round band. By direction and band, the masses run from about 1.8 to 34 or more, so one mass stands for them only roughly. So heavy a carrier, with so short a length, may really be a small polaron, which this model doesn't describe. Many carriers would lie further from the edge than the band was followed, so the conductivity mass and the polaron's mass are rough. The band is no ellipsoid, and by a rough estimate its warping could change the polaron's mass by over a fifth. None of these numbers for the holes counts as a value, since in r²SCAN another valley at a point near k = (0.93, 0.04, 0.21), or a flat stretch of the band, lies within 0.05 eV of their edge, and the model leaves that out.", "Each band within 0.12 eV of an edge is calculated out to 0.4 Å⁻¹ from it, and interpolated smoothly between the calculated directions. The conductivity mass is from the carriers' mean squared speed in those bands, by Boltzmann's weights. Their kT is set to two fifths of the phonons' energy, so that a parabolic band's current would be carried at that energy.", "For the coupling and the range of masses, a band is taken as a parabola in each direction, which understates α and the polaron's mass where it flattens further out. Where it doesn't reach the phonons' energy, the parabola is fitted where it comes nearest to that, and is rough. In the coupling, a split-off band counts by its Boltzmann factor at 300 K, or is left out if it's over 0.04 eV away and flat in some direction. A polaron's mass is the conductivity mass times the factor that Feynman's whole solution gives for the ellipsoid that best fits its band."]}, "run_times": {"this_property": ["r²SCAN DFPT Γ-point phonons, permittivity and Born charges with their ground state (6 atoms, 160 k-points, further k-points of its own for the field's response): 13 s on 4 vCPUs (Intel Xeon 6975P-C).", "r²SCAN single point with band energies, 9 runs (6 atoms, 160 k-points): from 5 s (bands at 15 k-points) to 12 s (bands at 393 k-points) on 4 vCPUs, summing to 64 s.", "Together these used 5.1 vCPU-minutes."]}}